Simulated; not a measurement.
{"formula": "Sc3RuC4", "space_group": "C2/m", "property": "electric field gradients and quadrupole couplings", "method": {"name": "r²SCAN", "program": "dft", "known_error": "In our tests on 74 crystals, 83 quadrupole couplings of various elements lay typically 10% from the measured ones, and within 25% four times in five, though small ones can be far off."}, "notes": ["The gradients are for atoms at rest. Vzz is the tensor's principal value of largest size. A coupling is the size of eQVzz/h, for the isotope's tabulated quadrupole moment Q (Stone, IAEA, INDC(NDS)-0833, 2021). A site's number counts its element's sites in the structure's order."], "caution": "Some of these results are doubtful; see the notes after them.", "values": {"sites": {"Sc1": {"Vzz_1e21_V_per_m2": -2.59, "asymmetry": 0.61, "Vzz_axis": "along b", "isotope": "45Sc", "quadrupole_coupling_size_MHz": 13.8, "highest_NQR_line_MHz": 2.84}, "Sc2": {"Vzz_1e21_V_per_m2": -4.06, "asymmetry": 0.48, "Vzz_axis": "along b", "isotope": "45Sc", "quadrupole_coupling_size_MHz": 21.6, "highest_NQR_line_MHz": 4.52}, "Sc3": {"Vzz_1e21_V_per_m2": -3.13, "asymmetry": 0.73, "Vzz_axis": "at 18° to its shortest bond (to C)", "isotope": "45Sc", "quadrupole_coupling_size_MHz": 16.7, "highest_NQR_line_MHz": 3.37}, "Sc4": {"Vzz_1e21_V_per_m2": 1.89, "asymmetry": 0.99, "isotope": "45Sc", "quadrupole_coupling_size_MHz": 10.1, "highest_NQR_line_MHz": 1.93}, "Ru": {"Vzz_1e21_V_per_m2": 13.9, "asymmetry": 0.11, "isotope": "101Ru", "quadrupole_coupling_size_MHz": 154, "highest_NQR_line_MHz": 46.2}, "C1": {"Vzz_1e21_V_per_m2": 2.21, "asymmetry": 0.54}, "C2": {"Vzz_1e21_V_per_m2": 2.23, "asymmetry": 0.57}}}, "structure": {"cell": {"a": 12.803, "b": 4.471, "c": 6.678, "beta": 105.13}, "sites": [["Sc", "2a", 0, 0, 0], ["Sc", "2c", 0, 0, 0.5], ["Sc", "4i", 0.3094, 0, 0.4045], ["Sc", "4i", 0.3113, 0, 0.9061], ["Ru", "4i", 0.4997, 0, 0.2641], ["C", "8j", 0.1285, 0.1596, 0.315], ["C", "8j", 0.1294, 0.1592, 0.8138]], "relaxed_in": "r²SCAN", "starting_structure": "a measured one from the Crystallography Open Database"}, "ground_state": {"method": "r²SCAN", "program": "dft", "energy_above_hull_meV_per_atom": 0, "magnetic_order": "none"}, "notes_on_the_results": {"notes": ["At Ru, C1 and C2, a coarser mesh of k-points may change the gradient by up to a quarter, or by 0.04 × 10²¹ V/m² where it is small.", "Where the asymmetry is near 1, Vzz's sign and axis say little."]}, "run_times": {"this_property": ["r²SCAN single point with electric field gradients, 2 runs (16 atoms): 11 s (576 k-points) and 16 s (1,024 k-points) on 16 vCPUs (AMD EPYC)."]}}